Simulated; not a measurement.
{"material": "amorphous SiO₂/largely crystalline HfO₂ with an oxide layer of 50% Ga and 50% Y", "family": "dipole layers between amorphous silica and largely crystalline hafnia", "design": {"dopant": "Ga", "codopant": "Y", "share": 50}, "added_cations_1e14_per_cm2": {"Ga": 3.63, "Y": 3.63}, "method": "Learned potentials made this structure. NEP89 quenched the two films, and PET-MAD relaxed them, and then, with every mass set to 25 u, melted the middle of the stack at 5000 K, held it at 3200 K for 4.5 ps, cooled it to 1400 K in 9 ps and then to 100 K, and relaxed it. r²SCAN at 500 eV (PAW, Γ point, dipole correction) then relaxed it for up to 12 steps, towards 0.12 eV/Å. Atoms tagged 0 stayed where the potentials put them, and those tagged 2 moved as one body. The undoped stacks' and crystalline oxides' values were calculated beforehand in the DFT code, with the same PAW files. A threshold shift is the vacuum step of a blank, which is the same stack with a layer of HfO₂, less this stack's.", "check_against_measurements": "This method missed its check: for six elements, differences between mean shifts were 0.32 V off, where 0.25 was allowed and predicting no change gives 0.44. That supports a large change's direction, and not its size. The other quantities are unchecked. No measured shift was compared for Ga. Measured with Y alone, in other stacks: −0.14 V for 0.1 nm of its oxide, and −0.22 V for 0.7 nm (Zheng et al., IEEE Transactions on Electron Devices, 2022).", "limits": "There is no silicon channel, gate metal or fixed charge, and the layer was put at the interface by hand. The potentials have no explicit long-range electrostatics. PET-MAD's energies favour large dipoles more than r²SCAN's do, so it probably exaggerates differences between layers. The slab's free faces can set its gap. The melt's height is fixed by an assumed volume for each oxide, which the added thickness mostly repeats.", "note": "This is one small glass. Its step scatters from glass to glass by 0.6 to 1.2 V, depending on the layer, so only the mean of many is a prediction. A state's shares are as the DFT code divides it among the atoms, and another division would give other shares.", "zero_of_the_shifts": "The blank only adds HfO₂ to HfO₂, which should shift nothing, yet its vacuum step lies 0.26 ± 0.05 V from that of the stack with no layer, for an unknown cause. So the zero of these shifts is unsure by about that much, and those from the blank were mostly more negative than the measured ones. This layer's mean shift is negative from the blank and positive from the stack with no layer, so the calculation doesn't show which way it moves a threshold.", "threshold_shift_of_all_cells_V": {"mean": -0.249, "standard_error": 0.071, "cells": 126, "mean_from_the_stack_with_no_layer": 0.009}, "r2SCAN": {"vacuum_step_hafnia_less_silica_eV": -1.999, "slab_gap_eV": 4.295, "highest_filled_state_shares": {"Si": 0.01, "O": 0.94, "Hf": 0.02, "Y": 0.02, "Ga": 0.0}, "lowest_empty_state_shares": {"Si": 0.0, "O": 0.4, "Hf": 0.6, "Y": 0.0, "Ga": 0.0}, "threshold_shift_V": 1.148, "largest_force_left_eV_per_angstrom": 0.119, "dopants": {"Ga": {"effective_coordination_number": 4.17, "oxygen_bond_angstrom": 1.883, "share_of_its_oxygens_on_Si": 0.31, "share_of_its_oxygens_on_Hf": 0.75}, "Y": {"effective_coordination_number": 5.28, "oxygen_bond_angstrom": 2.271, "share_of_its_oxygens_on_Si": 0.53, "share_of_its_oxygens_on_Hf": 0.65}}, "Si_O_Si_bridges": 40, "oxygens_on_one_Si": 16, "O_O_bonds": 0}, "structure_from_the_learned_potentials": {"cell_angstrom": [10.5, 10.5, 29.0], "elements": "Si O Si O O O O O O Si O O O O Si Si O Si O Si O O O O Si O Si Si O O Si O O Si Si Si O O O Si O Si O O O Si Si Si Si O O O O O O O O O O O Si Si O O Si O O Si O O O O O O O Hf Hf O O Hf O O O Hf O O Hf O Hf O O Hf O Hf O O Hf Hf O O Hf O O Hf O O O O Hf Hf Hf O O O O O Hf O Hf O O O O O O O O Hf Hf O O O Hf Hf Hf O O O O O O Hf Hf O O Y O O O Y Ga O O Y O Ga Y O O Ga O O Ga O", "tags": "00010100001101010001111001111001111101100101001000011001000111011110001111212111112121212121211111221211212122221112212222211211122122121222122211111111111111111111", "positions_angstrom": [[9.522, 5.212, 6.519], [1.116, 10.161, 7.73], [8.882, 2.516, 6.512], [2.447, 9.201, 11.757], [2.77, 6.05, 5.686], [6.21, 8.764, 14.829], [8.828, 3.955, 5.735], [6.67, 3.954, 9.085], [2.35, 8.626, 5.804], [1.227, 9.735, 6.14], [1.979, 7.642, 13.864], [7.728, 3.478, 14.914], [7.623, 1.512, 6.245], [4.27, 8.456, 10.004], [9.323, 7.994, 6.459], [3.253, 4.496, 9.281], [2.025, 3.406, 5.424], [4.542, 7.228, 8.97], [2.175, 1.933, 7.475], [3.548, 9.757, 10.672], [8.545, 0.772, 10.809], [0.166, 1.247, 9.296], [4.428, 1.994, 13.806], [5.944, 7.46, 8.151], [6.15, 8.318, 6.771], [4.686, 0.009, 11.465], [0.468, 6.98, 14.228], [9.881, 7.738, 9.594], [2.776, 0.316, 9.652], [8.635, 5.38, 7.887], [1.447, 2.0, 6.018], [8.814, 9.356, 12.598], [6.12, 2.396, 11.097], [8.675, 7.782, 12.215], [6.801, 2.954, 16.102], [0.324, 4.956, 10.595], [1.71, 0.561, 5.297], [4.165, 3.183, 9.586], [2.142, 9.342, 19.048], [3.375, 7.465, 6.255], [9.518, 6.581, 5.676], [8.493, 0.434, 12.396], [7.717, 8.217, 6.351], [4.209, 5.794, 9.661], [3.365, 7.484, 7.88], [2.111, 4.739, 6.4], [2.171, 9.248, 13.339], [8.258, 4.146, 8.862], [6.875, 0.624, 7.411], [3.033, 4.495, 7.696], [9.944, 7.774, 7.965], [5.486, 3.945, 16.329], [0.328, 4.528, 12.14], [5.924, 9.937, 6.863], [8.842, 2.826, 8.11], [10.06, 9.337, 9.883], [4.935, 7.755, 5.8], [0.576, 4.932, 6.899], [10.242, 9.147, 5.77], [0.388, 6.558, 10.107], [9.336, 0.24, 9.455], [5.723, 2.69, 9.563], [5.98, 1.523, 8.404], [8.601, 7.469, 10.622], [6.658, 7.246, 14.318], [9.335, 4.364, 10.088], [7.272, 7.23, 12.819], [1.67, 0.915, 8.627], [10.326, 1.927, 6.14], [8.086, 10.448, 8.256], [1.779, 4.414, 9.975], [5.259, 6.427, 14.434], [7.005, 0.579, 13.167], [9.418, 1.386, 13.342], [1.457, 4.724, 23.699], [10.451, 0.628, 15.133], [8.462, 6.169, 22.169], [9.607, 6.414, 17.742], [8.418, 8.854, 19.986], [10.091, 7.553, 19.52], [8.342, 3.605, 19.933], [1.504, 1.634, 19.889], [6.705, 2.333, 21.693], [10.096, 2.405, 19.54], [1.45, 2.28, 23.636], [4.465, 9.864, 16.671], [3.206, 3.576, 23.275], [10.067, 8.885, 18.008], [6.707, 3.583, 23.279], [10.31, 3.879, 18.222], [4.96, 9.974, 23.695], [3.405, 2.56, 19.552], [10.204, 7.576, 21.678], [3.24, 7.796, 19.563], [8.505, 1.104, 20.031], [0.934, 10.202, 13.685], [8.496, 10.175, 18.489], [3.629, 0.934, 15.581], [6.71, 10.303, 21.882], [8.463, 9.981, 23.693], [6.718, 2.303, 19.534], [3.21, 5.047, 21.883], [1.431, 6.727, 19.951], [6.641, 7.569, 19.471], [10.206, 10.302, 21.872], [4.947, 1.206, 20.086], [3.205, 2.326, 21.687], [6.664, 0.631, 18.324], [4.96, 0.917, 22.173], [10.21, 8.83, 23.261], [1.458, 0.914, 22.16], [10.199, 2.33, 21.682], [2.84, 4.161, 18.459], [3.41, 1.226, 18.012], [8.477, 6.293, 20.003], [8.458, 2.288, 23.645], [4.96, 6.165, 22.172], [6.143, 1.436, 15.809], [3.211, 8.828, 23.265], [6.72, 7.581, 21.687], [3.214, 7.574, 21.683], [3.212, 10.299, 21.875], [4.954, 4.726, 23.703], [10.22, 0.941, 18.106], [5.064, 8.936, 19.495], [1.459, 7.533, 23.631], [2.907, 2.812, 15.69], [8.917, 7.862, 16.506], [8.409, 4.871, 18.404], [8.47, 7.537, 23.644], [6.709, 5.054, 21.89], [8.655, 10.197, 15.852], [8.458, 0.921, 22.167], [1.459, 6.16, 22.165], [4.574, 5.181, 17.872], [4.953, 2.283, 23.649], [6.62, 5.886, 18.141], [4.965, 7.534, 23.642], [8.459, 4.731, 23.7], [10.209, 5.048, 21.879], [4.886, 6.378, 20.022], [6.715, 8.831, 23.271], [10.205, 3.577, 23.271], [1.461, 9.974, 23.686], [5.204, 3.606, 19.195], [3.977, 7.903, 15.639], [9.945, 7.063, 12.949], [7.526, 3.083, 17.591], [0.494, 5.463, 14.836], [9.665, 3.714, 13.787], [5.398, 1.347, 12.391], [7.829, 6.72, 15.305], [3.887, 7.139, 17.768], [4.239, 4.202, 14.588], [1.675, 0.308, 16.235], [1.568, 0.295, 18.134], [1.428, 4.177, 16.57], [0.158, 2.59, 15.352], [3.415, 9.736, 14.291], [4.914, 10.427, 18.398], [10.481, 8.06, 15.328], [3.285, 5.453, 16.065], [6.978, 10.462, 15.008], [7.364, 8.529, 17.727]]}, "structure_after_r2SCAN": {"cell_angstrom": [10.5, 10.5, 29.0], "elements": "Si O Si O O O O O O Si O O O O Si Si O Si O Si O O O O Si O Si Si O O Si O O Si Si Si O O O Si O Si O O O Si Si Si Si O O O O O O O O O O O Si Si O O Si O O Si O O O O O O O Hf Hf O O Hf O O O Hf O O Hf O Hf O O Hf O Hf O O Hf Hf O O Hf O O Hf O O O O Hf Hf Hf O O O O O Hf O Hf O O O O O O O O Hf Hf O O O Hf Hf Hf O O O O O O Hf Hf O O Y O O O Y Ga O O Y O Ga Y O O Ga O O Ga O", "tags": "00010100001101010001111001111001111101100101001000011001000111011110001111212111112121212121211111221211212122221112212222211211122122121222122211111111111111111111", "positions_angstrom": [[9.522, 5.212, 6.519], [1.116, 10.161, 7.73], [8.882, 2.516, 6.512], [2.299, 9.246, 11.552], [2.77, 6.05, 5.686], [6.054, 8.836, 14.586], [8.828, 3.955, 5.735], [6.67, 3.954, 9.085], [2.35, 8.626, 5.804], [1.227, 9.735, 6.14], [1.763, 7.779, 13.647], [7.505, 3.644, 14.545], [7.623, 1.512, 6.245], [4.275, 8.449, 9.995], [9.323, 7.994, 6.459], [3.252, 4.507, 9.27], [2.025, 3.406, 5.424], [4.542, 7.228, 8.97], [2.175, 1.933, 7.475], [3.519, 9.756, 10.595], [8.472, 0.834, 10.706], [0.179, 1.252, 9.301], [4.238, 2.127, 13.558], [5.944, 7.46, 8.151], [6.15, 8.318, 6.771], [4.624, -0.022, 11.45], [0.257, 7.123, 13.994], [9.858, 7.774, 9.567], [2.844, 0.356, 9.571], [8.635, 5.38, 7.887], [1.447, 2.0, 6.018], [8.63, 9.404, 12.467], [6.118, 2.411, 11.043], [8.481, 7.853, 12.011], [6.608, 3.141, 15.759], [0.321, 4.998, 10.557], [1.71, 0.561, 5.297], [4.153, 3.191, 9.578], [1.948, 9.537, 18.718], [3.375, 7.465, 6.255], [9.518, 6.581, 5.676], [8.328, 0.488, 12.276], [7.717, 8.217, 6.351], [4.21, 5.796, 9.67], [3.365, 7.484, 7.88], [2.111, 4.739, 6.4], [1.962, 9.38, 13.113], [8.258, 4.146, 8.862], [6.875, 0.624, 7.411], [3.033, 4.495, 7.696], [9.944, 7.774, 7.965], [5.307, 4.133, 15.987], [0.353, 4.592, 12.096], [5.924, 9.937, 6.863], [8.842, 2.826, 8.11], [10.053, 9.363, 9.891], [4.935, 7.755, 5.8], [0.576, 4.932, 6.899], [10.242, 9.147, 5.77], [0.348, 6.596, 10.102], [9.332, 0.258, 9.428], [5.711, 2.702, 9.523], [5.98, 1.523, 8.404], [8.477, 7.521, 10.425], [6.47, 7.322, 14.041], [9.328, 4.372, 10.093], [7.054, 7.296, 12.534], [1.67, 0.915, 8.627], [10.326, 1.927, 6.14], [8.086, 10.448, 8.256], [1.78, 4.453, 9.957], [5.064, 6.534, 14.132], [6.852, 0.631, 13.041], [9.229, 1.481, 13.195], [1.314, 4.976, 23.316], [10.274, 0.766, 14.92], [8.319, 6.421, 21.786], [9.439, 6.636, 17.392], [8.285, 9.073, 19.612], [9.954, 7.777, 19.131], [8.186, 3.831, 19.568], [1.354, 1.84, 19.515], [6.562, 2.585, 21.31], [9.938, 2.629, 19.162], [1.307, 2.532, 23.253], [4.375, 10.049, 16.323], [3.062, 3.828, 22.892], [9.903, 9.094, 17.625], [6.564, 3.835, 22.896], [10.143, 4.104, 17.869], [4.817, 10.226, 23.312], [3.264, 2.768, 19.178], [10.061, 7.828, 21.295], [3.085, 8.006, 19.193], [8.366, 1.337, 19.646], [0.744, 10.361, 13.427], [8.349, 10.392, 18.118], [3.46, 1.115, 15.282], [6.567, 10.555, 21.499], [8.32, 10.233, 23.31], [6.572, 2.53, 19.154], [3.067, 5.299, 21.5], [1.283, 6.927, 19.59], [6.484, 7.779, 19.106], [10.063, 10.554, 21.488], [4.808, 1.427, 19.717], [3.062, 2.578, 21.304], [6.52, 0.841, 17.979], [4.817, 1.169, 21.79], [10.067, 9.082, 22.878], [1.314, 1.166, 21.777], [10.056, 2.582, 21.298], [2.686, 4.366, 18.123], [3.272, 1.419, 17.658], [8.328, 6.518, 19.634], [8.315, 2.54, 23.262], [4.817, 6.417, 21.789], [5.951, 1.627, 15.529], [3.068, 9.08, 22.882], [6.577, 7.833, 21.304], [3.07, 7.826, 21.3], [3.069, 10.551, 21.492], [4.811, 4.978, 23.32], [10.073, 1.164, 17.72], [4.893, 9.153, 19.155], [1.316, 7.785, 23.248], [2.731, 2.998, 15.387], [8.674, 8.048, 16.167], [8.249, 5.093, 18.044], [8.326, 7.789, 23.26], [6.566, 5.306, 21.506], [8.443, 10.36, 15.664], [8.315, 1.173, 21.784], [1.316, 6.412, 21.782], [4.412, 5.372, 17.502], [4.81, 2.535, 23.266], [6.457, 6.092, 17.784], [4.822, 7.786, 23.258], [8.316, 4.983, 23.317], [10.066, 5.299, 21.496], [4.734, 6.603, 19.657], [6.572, 9.083, 22.888], [10.062, 3.829, 22.888], [1.318, 10.226, 23.303], [5.053, 3.809, 18.816], [3.818, 8.057, 15.304], [9.739, 7.095, 12.714], [7.37, 3.294, 17.223], [0.27, 5.647, 14.666], [9.494, 3.816, 13.57], [5.28, 1.394, 12.265], [7.645, 6.79, 15.018], [3.716, 7.34, 17.413], [4.03, 4.366, 14.248], [1.536, 0.462, 15.936], [1.419, 0.502, 17.812], [1.27, 4.363, 16.26], [-0.017, 2.725, 15.129], [3.216, 9.88, 14.035], [4.784, 10.629, 18.046], [10.221, 8.282, 14.988], [3.13, 5.629, 15.742], [6.735, 10.558, 14.868], [7.158, 8.739, 17.399]]}, "run_times": ["melt and quench of 2 cells with the learned potential PET-MAD, 64 runs (164 atoms): 1,965 to 5,488 s each on 4 vCPUs (AMD EPYC, Intel Xeon).", "r²SCAN relaxation, 127 runs (164 atoms): 103 to 983 s each on 16 vCPUs (AMD EPYC, Intel Xeon).", "HSE06 single point, 4 runs (164 atoms): 441 to 606 s each on 16 vCPUs (AMD EPYC)."]}